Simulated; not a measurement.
{"formula": "ScF3", "space_group": "R-3c", "property": "large polarons", "method": {"name": "r²SCAN, by Fröhlich's model and Feynman's solution of it, from the band masses, the Born charges and the vibrations at Γ", "program": "dft", "known_error": "In our tests on six simple semiconductors and halides, the electrons' coupling lay within 20% of the value that follows from measurements in five (listed by Devreese, arXiv:cond-mat/0004497) and was half of it in CuCl (whose measured phonon we took from memory), and holes, edges of d or f bands and compounds of Pb, Bi or Po weren't tested."}, "notes": ["Masses are in electron masses, at the polar phonons' energy from each band edge, and α is the Fröhlich coupling. The model leaves out short-range forces, which can trap a carrier whatever its α.", "Here k is in the reciprocal vectors of the cell that is given.", "The remaining notes are on the crystal's structure and ground state.", "The gap of a halide in r²SCAN is typically 25 to 35% too narrow, by our tests."], "structure": {"cell": {"a": 5.622, "c": 13.968}, "sites": [["Sc", "6b", 0, 0, 0], ["F", "18e", 0.4516, 0, 0.25]], "relaxed_in": "r²SCAN", "starting_structure": "a calculated one from the Materials Project"}, "values": {"electron_frohlich_coupling": 7.37, "electron_polaron_binding_meV": null, "electron_polaron_mass_m_e": null, "hole_frohlich_coupling": null, "hole_polaron_binding_meV": null, "hole_polaron_mass_m_e": null, "mean_longitudinal_polar_phonon_meV": 67}, "ground_state": {"method": "r²SCAN", "program": "dft", "energy_above_hull_meV_per_atom": 0, "magnetic_order": "none"}, "notes_on_the_results": {"notes": ["ε∞ is 2.15 and ε₀ is 7.50, and 1/ε∞ − 1/ε₀, as a mean over directions, is 0.332. The longitudinal polar modes that screen most lie between 32 and 83 meV.", "Electrons, at Γ: the conductivity mass is 2.0, and α uses ⟨√m⟩² = 2.3, over 3 bands. Summed over the polar modes, α is 7.37, and with a mean phonon of 67 meV the length √(ħ/2mω) is 4.9 Å. The polaron is bound by 581 meV, and its mass is 47. The bands' mixing, which is left out, would make the polaron heavier. By direction and band, the masses run from about 1.3 to 13 or more, so one mass stands for them only roughly. The polaron's binding and mass count as no value, since so strongly coupled a carrier may well trap itself and hop, which a large polaron's model doesn't describe. At 0.79 Å⁻¹ from this edge the band is still within 0.03 eV of it, where even the heaviest fitted mass would put it 0.18 eV away. So the band is flatter along that way than the model takes it to be, or has another valley there, and these carriers' values are rough.", "Holes, at Γ: the conductivity mass is 5.0, and α uses ⟨√m⟩² = 6.3, over 2 bands. Summed over the polar modes, α is 12.09, and with a mean phonon of 67 meV the length √(ħ/2mω) is 3.0 Å. The polaron is bound by 1230 meV, and its mass is 1900. The bands' mixing, which is left out, would make the polaron heavier. By direction and band, the masses run from about 2.9 to 32 or more, so one mass stands for them only roughly. The polaron's binding and mass are unsure, since so strongly coupled a carrier may well trap itself and hop, which a large polaron's model doesn't describe. None of these numbers for the holes counts as a value, since in r²SCAN another valley at a point near k = (0, 0.34, 0.64), or a flat stretch of the band, lies within 0.05 eV of their edge, and the model leaves that out."]}, "run_times": {"this_property": ["r²SCAN DFPT Γ-point phonons, permittivity and Born charges with their ground state (8 atoms, 4×4×4 k-mesh, further k-points of its own for the field's response): 36 s on 4 vCPUs (Intel Xeon).", "r²SCAN single point with band energies, 3 runs (8 atoms, 4×4×4 k-mesh): from 7 s to 9 s (both of those: bands at 19 k-points) on 4 vCPUs (Intel Xeon), summing to 25 s.", "Together these used 4.1 vCPU-minutes."]}}